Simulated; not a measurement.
{"formula": "Cr2O3", "space_group": "Ia-3", "property": "magnetocrystalline anisotropy and orbital moments", "method": {"name": "r²SCAN with spin–orbit coupling, by second variation with a local stand-in for r²SCAN's exchange–correlation kernel in the spins' response", "program": "dft", "known_error": "We haven't tested its orbital moments against measurements."}, "notes": ["The crystal and its order are cubic, so to second order in the coupling no direction is favoured. The fourth-order constant that is left isn't calculated.", "Orbital moments are means over a site's atoms, within atomic spheres, in second variation, and positive where parallel to the atom's spin.", "The finest k-mesh has 27 points, with 217 empty bands and a smearing of 0.05 eV.", "An element's sites are numbered as they come in the structure.", "The remaining notes are on the crystal's structure and ground state.", "In our tests on oxides, the gap in r²SCAN with a U missed measured ones by 0.5 eV on average, and was about as often too wide as too narrow.", "r²SCAN+U can choose the wrong magnetic order, or give one to a crystal that really has none."], "structure": {"cell": {"a": 9.292}, "sites": [["Cr", "8a", 0, 0, 0], ["Cr", "24d", 0.2892, 0, 0.25], ["O", "48e", 0.0923, 0.1402, 0.6348]], "relaxed_in": "r²SCAN+U (U = 1 eV on Cr)", "starting_structure": "a calculated one from the Alexandria database"}, "values": {"anisotropy_constant_MJ_per_m3": null, "spin_magnetisation_T": 1.39, "orbital_moments_μB": {"spins along a": {"Cr1": -0.024, "Cr2": -0.026}}}, "ground_state": {"method": "r²SCAN+U", "program": "dft", "energy_above_hull_meV_per_atom": 65, "magnetic_order": "ferromagnetic"}, "notes_on_the_results": {"notes": ["Spin–orbit coupling is added to the collinear state by second variation. In r²SCAN the spin moments within atomic spheres are Cr1 2.48, Cr2 2.45 μB. This calculation leaves out the U, so its moments and gap differ from the ground state's. Without spin–orbit coupling, and on a rough k-mesh, the gap is about 1.4 eV.", "The remaining notes are on the crystal's structure and ground state.", "The crystal lies 65 meV per atom above another structure of this formula, a measured one (COD 9015000) in space group R-3c.", "The gap depends on the magnetic order: on the k-points of the final runs in r²SCAN+U, an order with opposed spins at +4.9 meV per Cr has a gap about 0.5 eV wider than the given order's."]}, "run_times": {"this_property": ["r²SCAN single point with force-theorem magnetic anisotropy (40 atoms, 3×3×3 k-mesh, spin-polarised): 38 s on 16 vCPUs (Intel Xeon)."]}}